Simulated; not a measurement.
{"formula": "SrMg2Bi2", "space_group": "P-3m1", "property": "point defect", "of": {"defect": "interstitial H"}, "method": {"name": "HSE06 supercell at one k-point, with the atoms held where r²SCAN+rVV10 left them after a search in PBEsol, and corrected for its size", "program": "VASP 6.6.1, with our DFT code for the band gap and the permittivities, and pydefect 0.10.1 for the correction", "known_error": "Hydrogen's levels were 0.09 eV from measured ones on average in eight semiconductors."}, "notes": ["Charges from +1 to −1 were calculated, in a supercell of 50 atoms whose images lie 11.5 Å apart. There, at one mean-value k-point, away from Γ, VASP relaxed ten defect structures with PBEsol, and then, with r²SCAN+rVV10, the best at each charge that the defect held. A relaxation stops, often at its first step in the second functional, once it is predicted to gain under 4 meV more in the first or 8 meV in the second, and that gain is counted. One that runs out of steps may have up to 50 meV left. The size correction (after Kumagai and Oba) uses a static permittivity of 15.0 to 16.3 by axis.", "Only its likeliest places were calculated, so a lower one may have been missed. Only the nearest neighbours are listed, so longer bonds may be left out.", "The remaining notes are on the crystal's structure and ground state.", "The ground state's two gaps alone don't show whether spin–orbit coupling has inverted the bands.", "Without spin–orbit coupling, the gap in r²SCAN+rVV10 of a compound of Pb, Bi or Po can be far wider than the real one, as it is in PbTe and Bi₂Te₃.", "With spin–orbit coupling a gap in r²SCAN+rVV10 is usually too narrow, unless the bands are inverted, so it needn't be nearer the real one than the gap without."], "values": {"host_band_gap_eV": 1.13, "stable_charges": [1, -1], "transition_levels": [{"charges": "+1/-1", "above_valence_band_eV": 0.22, "below_conduction_band_eV": 0.91}]}, "structure": {"cell": {"a": 4.798, "c": 7.936}, "sites": [["Sr", "1a", 0, 0, 0], ["Mg", "2d", "1/3", "2/3", 0.3742], ["Bi", "2d", "1/3", "2/3", 0.7467]], "relaxed_in": "r²SCAN+rVV10", "starting_structure": "a calculated one from the Materials Project"}, "ground_state": {"method": "r²SCAN+rVV10", "program": "our DFT code", "energy_above_hull_meV_per_atom": 0, "magnetic_order": "none"}, "notes_on_the_results": {"notes": ["VASP then ran HSE06 on two of the defect's structures and on the perfect cell, with the atoms held. Those are the states that were stable in r²SCAN or might become so, and the hybrid hasn't tested any other charge. The valence-band top is the perfect cell's highest level, moved by r²SCAN's step from its k-point to the true top, and the gap of 1.1 eV is HSE06's by our DFT code. These values leave out spin–orbit coupling, which narrows the ground state's gap by 0.57 eV.", "As the Fermi level rises through the gap, the defect's charge goes from +1 to −1. (+1/−1) lies 0.22 eV above the valence-band top and 0.91 eV below the conduction-band bottom. It takes more than one electron at once (negative U), and there the charge 0 lies 0.20 eV higher by a hydrogen-like estimate.", "Counting from the valence-band top, the study from r²SCAN+rVV10's energies, in the same gap, has (+1/−1) at 0.20 eV.", "At a charge of +1, it has 1 Bi at 1.90 Å and 1 Mg at 1.96 Å. At a charge of −1, it has 1 Mg at 2.00 Å and 3 Sr at 2.56 Å."]}, "run_times": {"this_property": ["Our DFT code, r²SCAN single point, 2 runs (5 atoms): 4 s (75 k-points) and 8 s (288 k-points) on 4 vCPUs (AMD EPYC).", "Our DFT code, r²SCAN single point with band energies, 2 runs (5 atoms, 75 k-points): 6 s (bands at 19 k-points) and 8 s (bands at 68 k-points) on 4 vCPUs (AMD EPYC).", "Our DFT code, HSE06 single point with band energies (5 atoms, 144 k-points, bands at 1 k-point): 36 s on 16 vCPUs (AMD EPYC).", "Our DFT code, r²SCAN single point with band energies (5 atoms, 144 k-points, bands at 4 k-points): 7 s on 4 vCPUs (AMD EPYC).", "Our DFT code, r²SCAN DFPT Γ-point phonons, permittivity and Born charges with their ground state (5 atoms, 196 k-points, 847-point k-mesh for the density and further k-points of its own for the field's response): 48 s on 16 vCPUs (AMD EPYC).", "pydefect, finite-size charge corrections, 12 runs: 2 to 3 s each on 4 vCPUs (AMD EPYC), summing to 25 s.", "Its runs, timed or not, include those on the perfect crystal, and the semilocal search for the defect's structures."]}}